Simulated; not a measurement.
{"material": "amorphous In₃₅Sn₃₃Zn₃₂ oxide", "family": "amorphous oxide semiconductors", "design": {"base": "In", "second": "Zn", "second_percent": 32, "third": "Sn", "third_percent": 33, "fourth": null, "fourth_percent": 0}, "nominal_atomic_percent": {"In": 13.97, "O": 60.08, "Sn": 13.17, "Zn": 12.77}, "method": "One cell of this glass, which learned potentials quenched from the melt and DFT then relaxed. One cell's values scatter about the glass's. Springs kept the hot anions from pairing. So fast a quench leaves more disorder than a real glass has, and the composition may really crystallise or unmix. VASP then calculated the cells in r²SCAN+rVV10 at one k-point, without spin. A cell counts as relaxed if no force is over 0.15 eV/Å. A learned potential proposes how the ions follow a strain or a field, and directions in which it slides are pinned. That can leave one cell's modulus a fifth too high. The moduli are Voigt's averages, an upper bound. Neighbours are counted within 1.32 times the cation's usual distance to its three nearest anions, and their means are over the cations. The mean bond length averages each kind of bond's median. The formation energy is from the elements' crystals and molecules, whose runs had their own cutoff and k-meshes, with no correction. The electrons' responses are plain r²SCAN's. ε∞ is from our DFT code, by perturbation theory on a 3×3×3 mesh, with the cells as VASP had relaxed them. The ions' part of κ is VASP's, with Born charges from a finite field at one k-point. The spectrum is VASP's, of independent electrons on a 3×3×3 mesh, with the empty bands raised by HSE06's shift. Tauc's line is fitted where α is 30,000 to 200,000 per cm, and no gap is given where it ends well below the cells' lowest transitions. The index is at 633 nm, from our DFT code's ε∞, with that spectrum's dispersion.", "check_against_measurements": {"summary": "Against measurements on dense films and bulk glasses of oxides and oxynitrides, this method's mean error, and its root-mean-square error in a change, were: density 1% low and 5% (45 cases); Young's modulus 18% low and 21% (29 cases); index 1% high and 3% (34 cases); dielectric constant κ 3% low and 37% (76 cases); Tauc gap 13% low and 23% (31 cases, and 1 with no value). Over amorphous materials of all sorts, they were 1% high and 2% for 50 bond lengths, and 1% high and 13% for 53 coordination numbers. No formation energy or thermal conductivity was compared. Those cases had ε∞ from VASP's finite field at one k-point, so the index and κ with our DFT code's ε∞ haven't been compared with measurements.", "properties": {"density": {"bar": "met", "least_change_taken_as_resolved": "12%"}, "Young's modulus": {"bar": "missed, with an error in a change of 21% (23% among films), against a bar of 11% and 64% for predicting no change", "least_change_taken_as_resolved": "26%"}, "refractive index": {"bar": "missed, with an error in a change of 4.1% among films, against a bar of 3.5% and 19% for predicting no change", "least_change_taken_as_resolved": "7%"}, "dielectric constant κ": {"bar": "missed, with an error in a change of 37% (45% among films), against a bar of 15% and 90% for predicting no change", "least_change_taken_as_resolved": "57%"}, "mean bond length": {"bar": "missed, with an error in a change of 2.7% among films, against a bar of 2% and 22% for predicting no change", "least_change_taken_as_resolved": "4%"}, "mean coordination number": {"bar": "missed, with an error in a change of 13% (15% among films), against a bar of 10% and 69% for predicting no change", "least_change_taken_as_resolved": "17%"}}}, "atoms_in_the_cell": {"In": 14, "O": 60, "Sn": 13, "Zn": 13}, "density_g_per_cm3": 6.594, "youngs_modulus_gpa": 117.098, "mean_coordination": 5.4, "mean_bond_length_angstrom": 2.081, "formation_energy_ev_per_atom": -1.739, "static_dielectric_constant": 15.957, "refractive_index": 2.177, "bulk_modulus_gpa": 123.305, "shear_modulus_gpa": 43.637, "electronic_dielectric_constant": 4.441, "hse06_gap_between_levels_at_gamma_ev": 2.152, "failures": [], "structure_from_the_learned_potential": {"cubic_cell_side_angstrom": 10.794, "positions_angstrom": {"In": [[4.122, 1.824, 10.297], [4.117, 9.786, 8.418], [8.13, 6.095, 0.162], [9.124, 8.486, 5.223], [4.279, 10.497, 1.965], [6.678, 2.826, 1.274], [7.599, 5.556, 6.187], [1.3, 0.674, 1.467], [7.692, 2.369, 4.319], [2.73, 4.52, 6.686], [2.173, 8.771, 3.914], [5.331, 2.347, 6.717], [10.347, 6.194, 8.467], [9.777, 8.685, 2.058]], "O": [[1.533, 10.297, 5.156], [6.244, 6.59, 4.626], [1.844, 5.066, 0.207], [4.163, 5.313, 5.428], [9.119, 5.92, 4.787], [7.73, 1.271, 2.583], [4.085, 3.653, 8.037], [2.531, 4.129, 2.61], [0.88, 1.585, 6.837], [5.39, 8.589, 7.236], [4.219, 0.461, 6.817], [4.375, 6.211, 9.775], [2.014, 10.029, 8.002], [3.539, 9.017, 10.377], [8.654, 7.2, 9.305], [6.22, 8.684, 10.006], [2.155, 2.074, 9.677], [10.748, 8.148, 3.969], [9.441, 10.475, 5.676], [3.214, 1.551, 1.426], [8.392, 10.053, 0.769], [8.708, 6.898, 1.904], [8.005, 8.878, 3.486], [3.59, 6.649, 1.659], [5.296, 0.556, 9.16], [1.26, 4.666, 8.392], [2.965, 6.904, 7.133], [9.832, 2.405, 4.687], [8.76, 2.103, 7.252], [1.088, 7.462, 9.199], [9.787, 4.676, 10.083], [0.694, 7.691, 1.265], [6.548, 3.075, 8.295], [5.135, 3.498, 2.81], [6.663, 3.761, 5.491], [10.433, 2.317, 9.084], [0.083, 5.192, 2.922], [3.432, 2.706, 5.454], [6.2, 6.349, 1.199], [4.382, 0.721, 3.761], [7.993, 7.631, 6.607], [8.002, 1.77, 10.486], [7.247, 4.386, 10.284], [7.783, 10.055, 8.409], [9.197, 4.623, 7.438], [2.365, 9.723, 2.099], [0.855, 4.399, 5.655], [6.312, 6.047, 7.826], [5.607, 8.921, 1.954], [0.086, 2.458, 1.089], [6.632, 0.925, 5.596], [4.914, 3.618, 0.074], [2.089, 6.676, 3.968], [7.807, 3.864, 2.7], [0.048, 7.258, 6.566], [1.437, 1.738, 3.538], [0.64, 10.512, 10.469], [4.121, 8.77, 4.794], [10.374, 10.742, 2.598], [5.766, 0.802, 0.857]], "Sn": [[5.505, 4.65, 9.113], [0.318, 6.206, 4.83], [10.777, 0.568, 4.508], [8.451, 3.18, 9.025], [1.693, 6.073, 1.978], [0.936, 0.748, 8.761], [6.992, 10.694, 10.184], [7.106, 8.056, 8.291], [0.757, 3.614, 10.202], [3.44, 2.483, 3.407], [10.357, 3.12, 6.581], [4.606, 7.183, 5.927], [4.862, 7.658, 0.408]], "Zn": [[2.585, 0.923, 5.989], [1.56, 8.725, 10.644], [8.033, 0.368, 6.858], [5.536, 4.784, 4.178], [5.105, 10.436, 5.244], [8.903, 5.311, 2.959], [1.529, 8.228, 7.409], [0.592, 3.35, 2.831], [2.504, 6.121, 9.294], [4.244, 4.806, 1.494], [9.232, 1.122, 1.222], [6.763, 7.408, 2.874], [7.186, 10.235, 2.413]]}}, "structure_relaxed_by_dft": {"cubic_cell_side_angstrom": 10.77, "positions_angstrom": {"In": [[4.096, 1.852, 10.224], [4.108, 9.77, 8.39], [8.12, 6.057, 0.184], [9.111, 8.474, 5.224], [4.265, 10.481, 1.929], [6.665, 2.802, 1.258], [7.569, 5.531, 6.18], [1.294, 0.686, 1.45], [7.677, 2.362, 4.294], [2.712, 4.45, 6.683], [2.175, 8.733, 3.88], [5.332, 2.315, 6.696], [10.313, 6.195, 8.449], [9.747, 8.676, 2.044]], "O": [[1.546, 10.251, 5.139], [6.219, 6.564, 4.632], [1.858, 5.063, 0.185], [4.151, 5.291, 5.483], [9.096, 5.866, 4.791], [7.721, 1.262, 2.57], [4.051, 3.601, 8.066], [2.53, 4.131, 2.607], [0.867, 1.585, 6.805], [5.41, 8.596, 7.212], [4.223, 0.449, 6.794], [4.368, 6.207, 9.764], [2.004, 10.035, 7.98], [3.528, 9.014, 10.347], [8.618, 7.172, 9.301], [6.212, 8.662, 9.992], [2.117, 2.048, 9.643], [10.719, 8.122, 3.95], [9.466, 10.447, 5.706], [3.207, 1.558, 1.394], [8.389, 10.015, 0.767], [8.64, 6.915, 1.916], [7.977, 8.883, 3.515], [3.575, 6.684, 1.674], [5.302, 0.563, 9.13], [1.253, 4.654, 8.355], [2.979, 6.958, 7.169], [9.82, 2.408, 4.647], [8.725, 2.105, 7.211], [1.064, 7.461, 9.176], [9.773, 4.687, 10.084], [0.683, 7.649, 1.274], [6.531, 3.082, 8.25], [5.144, 3.483, 2.808], [6.642, 3.735, 5.475], [10.387, 2.328, 9.058], [0.069, 5.185, 2.91], [3.442, 2.691, 5.439], [6.147, 6.285, 1.213], [4.385, 0.723, 3.73], [8.009, 7.591, 6.611], [7.985, 1.765, 10.447], [7.232, 4.38, 10.238], [7.801, 10.023, 8.399], [9.167, 4.614, 7.436], [2.351, 9.712, 2.077], [0.854, 4.379, 5.627], [6.265, 6.046, 7.802], [5.596, 8.894, 1.956], [0.082, 2.464, 1.094], [6.634, 0.902, 5.561], [4.917, 3.613, 0.08], [2.098, 6.643, 3.973], [7.818, 3.839, 2.651], [0.056, 7.234, 6.548], [1.448, 1.729, 3.531], [0.595, 10.486, 10.447], [4.116, 8.739, 4.774], [10.357, 10.717, 2.599], [5.763, 0.782, 0.852]], "Sn": [[5.481, 4.642, 9.09], [0.316, 6.188, 4.812], [0.003, 0.563, 4.505], [8.425, 3.179, 8.992], [1.705, 6.027, 1.971], [0.88, 0.739, 8.733], [6.99, 10.664, 10.165], [7.1, 8.038, 8.277], [0.755, 3.615, 10.181], [3.434, 2.485, 3.38], [10.324, 3.119, 6.55], [4.597, 7.174, 5.941], [4.851, 7.654, 0.411]], "Zn": [[2.585, 0.906, 5.97], [1.549, 8.701, 10.641], [8.02, 0.353, 6.843], [5.486, 4.764, 4.196], [5.107, 10.395, 5.213], [8.862, 5.313, 2.956], [1.506, 8.25, 7.384], [0.547, 3.335, 2.874], [2.505, 6.139, 9.244], [4.363, 4.876, 1.503], [9.219, 1.121, 1.215], [6.736, 7.402, 2.895], [7.155, 10.216, 2.42]]}}, "run_times": ["r²SCAN response to a field in our DFT code, 4 runs (98 to 100 atoms): 28 to 35 s each on one H100."]}